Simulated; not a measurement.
{"formula": "Ba3Mn2PuO9", "space_group": "P-3m1", "property": "relaxed structure and formation energy", "method": {"name": "r²SCAN+U (U = 1.7 eV on Mn and 1 eV on Pu)", "program": "dft", "known_error": "On 18 oxides and halides of Np and Pu in our tests, each left out of the fit of its elements' energies, it missed measured formation enthalpies by 0.04 eV per atom on average, but, partly against estimated enthalpies, it put some halides 0.05 to 0.27 too low."}, "notes": ["A learned potential took the relaxation's first steps, and DFT finished it. No distortion of lower symmetry was looked for, except any that an order of spins or orbitals brings, so the crystal may be unstable against one.", "The values with spin–orbit coupling rest on a further run, with no atom moved and the spins started along c. All the others leave it out.", "The hull is built from a list of measured and predicted phases of these elements, in the same method. Most of those were relaxed by a learned potential and then loosely by DFT, which in a few left the potential's cell as it was.", "The energies of the metals with a U, and of O₂, F₂ and Cl₂, each have a shift that is fitted to measured formation enthalpies.", "The density takes Pu's mass number as 244.", "A label such as Ba1 counts that element's sites, in the structure's order.", "The formation energy is relative to bcc Ba, Mn's fitted energy, Pu's fitted energy and O₂'s fitted energy.", "Our list of phases has no other structure of this formula, so none was compared.", "The moments on plutonium are the spins alone, without the orbital moment, which opposes the spin and is usually as large or larger. The real moments on plutonium, and their order, may be quite different, or they may vanish.", "Plutonium has no stable isotope, so this crystal is radioactive.", "The formation energy isn't corrected for spin–orbit coupling.", "r²SCAN+U can choose the wrong magnetic order, or give one to a crystal that really has none."], "caution": "Some of these results are doubtful; see the notes after them.", "values": {"formation_energy_eV_per_atom": -2.766, "energy_above_hull_meV_per_atom": 72, "band_gap_eV": 0.0, "states_at_fermi_level_per_eV_per_atom": 0.03, "unenhanced_sommerfeld_coefficient_mJ_per_K2_per_mol_of_atoms": 0.06, "density_g_per_cm3": 7.42, "volume_Å3_per_atom": 13.57, "magnetic_order": "ferromagnetic", "kind_of_order_is_decided_in_this_method": false, "net_moment_μB_per_formula_unit": 10.0, "band_gap_with_spin_orbit_eV": 0.0, "states_at_fermi_level_with_spin_orbit_per_eV_per_atom": 0.03, "dimensions_of_bonding": 3, "is_polar": false, "nearest_neighbours_Å": {"Mn–O": 1.95, "Pu–O": 2.16, "Ba–O": 2.76}, "neighbours": {"Ba1": "12 O (6 at 2.86 and 6 at 2.87 Å) [BaO₁₂ cuboctahedron]", "Ba2": "12 O (3 at 2.76, 6 at 2.87 and 3 at 3.07 Å) [BaO₁₂ cuboctahedron]", "Mn": "6 O (3 at 1.95 and 3 at 2.01 Å) [MnO₆ octahedron]", "Pu": "6 O at 2.16 Å [PuO₆ octahedron]", "O1": "2 Mn at 2.01 Å (180° apart) and 4 Ba (2 at 2.76 and 2 at 2.87 Å)", "O2": "1 Mn at 1.95 Å, 1 Pu at 2.16 Å and 4 Ba (1 at 2.86, 2 at 2.87 and 1 at 3.07 Å)"}, "shortest_distances_of_other_pairs_Å": {"Ba–Mn": 3.34, "Ba–Pu": 3.56, "Ba–Ba": 3.98}, "lowest_mixture_of_other_formulas": [{"formula": "Ba4Mn3PuO12", "space_group": "R-3m", "share_of_atoms": 0.889, "formation_energy_eV_per_atom": -2.77, "structure_is_by_analogy": true}, {"formula": "BaPuO3", "space_group": "Pnma", "share_of_atoms": 0.111, "formation_energy_eV_per_atom": -3.381, "structure_is_from": "the Materials Project"}], "energy_above_that_mixture_meV_per_atom": 72}, "structure": {"cell": {"a": 5.746, "c": 7.118}, "sites": [["Ba", "1a", 0, 0, 0], ["Ba", "2d", "1/3", "2/3", 0.3101], ["Mn", "2d", "1/3", "2/3", 0.8409], ["Pu", "1b", 0, 0, 0.5], ["O", "3e", 0.5, 0, 0], ["O", "6i", 0.1748, 0.8252, 0.6808]], "relaxed_in": "r²SCAN+U (U = 1.7 eV on Mn and 1 eV on Pu)", "before_relaxation": {"source": "a calculated one from the Alexandria database", "space_group": "P-3m1", "cell": {"a": 5.88, "c": 7.286}, "sites": [["Ba", "1a", 0, 0, 0], ["Ba", "2d", "1/3", "2/3", 0.3125], ["Mn", "2d", "1/3", "2/3", 0.8484], ["Pu", "1b", 0, 0, 0.5], ["O", "3e", 0.5, 0, 0], ["O", "6i", 0.165, 0.835, 0.6639]]}}, "notes_on_the_results": {"notes": ["The states at the Fermi level are averaged over about 0.1 eV. Its bands overlap so little that this average may be what gives it most of them, so they and the Sommerfeld coefficient are only rough.", "Through its 12 O, Ba1 shares faces with 6 Ba, 6 Mn and 2 Pu, and corners with 12 Ba. Through its 12 O, Ba2 shares faces with 6 Ba, 5 Mn and 3 Pu, and corners with 12 Ba. Through its 6 O, Mn shares faces with 8 Ba, and corners with 3 Mn (Mn–O–Mn 180°) and 3 Pu. Through its 6 O, Pu shares faces with 8 Ba, and corners with 6 Mn.", "The magnetic order is undecided, since the lowest states are too close to rank with confidence.", "The Mn ions lie on a symmetry axis and, by a rough count from the net moment, may have their d level partly filled, and no run started from a Jahn–Teller distortion that alternates from ion to ion. So r²SCAN+U could have missed a gap that needs such a distortion, or an order of the orbitals or charges.", "Occupations of the d and f shells' natural orbitals, out of 1 for each spin, with U = 1.7 eV on Mn and 1 eV on Pu: Mn, majority 0.99 × 3, 0.60 × 2 and minority 0.25 × 2, 0.11 × 2, 0.10; Pu, majority 0.99 × 2, 0.87 × 2, 0.20, 0.15 × 2 and minority 0.15, 0.13 × 2, 0.09 × 2, 0.06, 0.00. These 5f orbitals are found without spin–orbit coupling, which would mix them, so the real states are combinations of them.", "The electrons with a U may settle in several states, and this is the lowest that a search found in this cell.", "It has no gap, as the valence and conduction bands overlap, by at least 0.07 eV.", "With spin–orbit coupling it has no gap, as the valence and conduction bands, of both spins together, overlap by at least 0.07 eV. Without it there is none, as they overlap by at least 0.07 eV. The two overlaps come from different k-points, so a change in them needn't all be the coupling's.", "The crystal comes out as a metal with its U, which suits insulators: a U favours moments, and an order of charges or orbitals that would open a gap can be missed."]}, "run_times": {"relaxation_and_ground_state": ["The learned potential PET-OMat, first guess at the structure, which DFT may not use (15 atoms): 9 s on 4 vCPUs (AMD EPYC).", "r²SCAN+U single point, 25 runs (15 atoms, spin-polarised): from 28 s to 3.6 min (both of those: 4×4×4 k-mesh) on 4 vCPUs (Intel Xeon), summing to 34 min.", "r²SCAN+U single point, 16 runs (spin-polarised): from 14 s (30 atoms, 50 k-points, light settings) to 3.5 min (60 atoms, 48 k-points, light settings) on 16 vCPUs, summing to 13 min.", "r²SCAN+U search for the lowest filling of the orbitals, 2 runs (15 atoms, 18 k-points, spin-polarised, light settings): 31 s to 2.1 min each on 4 vCPUs (Intel Xeon).", "r²SCAN+U relaxation, 5 runs (spin-polarised): from 76 s (15 atoms, 100 k-points, 9 steps) to 5.5 min (15 atoms, 100 k-points, 20 steps) on 16 vCPUs (Intel Xeon), summing to 16 min.", "r²SCAN+U single point with band energies, 5 runs (15 atoms, 525 k-points, spin-polarised): from 41 s (bands at 3 k-points) to 89 s (bands at 399 k-points) on 16 vCPUs (Intel Xeon), summing to 4.9 min.", "r²SCAN+U single point with density of states (15 atoms, 100 k-points, 800-point k-mesh for the density of states, spin-polarised): 18 s on 16 vCPUs (AMD EPYC).", "r²SCAN+U+SOC single point with density of states (15 atoms, 100 k-points, 800-point k-mesh for the density of states): 3.5 min on 16 vCPUs (Intel Xeon).", "r²SCAN+U+SOC single point with band energies (15 atoms, 100 k-points, bands at 16 k-points): 2.2 min on 16 vCPUs (Intel Xeon).", "Together these used 13 vCPU-hours."]}}